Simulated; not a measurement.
{"reaction": "[Mn(H₂O)₆]³⁺ + H₃SiO₄⁻ ⇌ [Mn(H₃SiO₄)(H₂O)₅]²⁺ + H₂O", "what": "Binding of H₃SiO₄⁻, to give Mn(III) with 1 × silicate, at a net charge of +2", "ligand": {"name": "silicate", "as_a_neutral_molecule": "H₄SiO₄", "SMILES_without_its_movable_protons,_and_with_its_donors_numbered": "[O-:1][Si]([O-:2])([O-:3])[O-:4]"}, "about": "An equilibrium in water at 25 °C and infinite dilution, of the sort that decides what wet etches, cleans and polishes dissolve and keep in solution. A complex here has one central atom, and is given in its lowest form found, with whatever number of bound waters that has. Ions and ligands are crossed to fill series, so many of these species would really precipitate, polymerise or react further, or form too slowly to be seen, and none of that is considered.", "series": ["Binding of H₃SiO₄⁻, to give M(III) with 1 × silicate, at a net charge of +2", "Binding of L, with a charge of −1, to give Mn(III) with 1 × L, at a net charge of +2", "Binding of H₃SiO₄⁻, to give Mn(III) with n × silicate, at a net charge of +3 − n"], "method": {"solvent": "There are two models of the water, both inside a continuum. The fuller one gives each solute 12 explicit outer waters, beyond any that are bound to its centre. The other has no outer waters. The continuum has no hydrogen bonds, and hydrates small or highly charged ions too weakly, so without outer waters a reaction that neutralises charge is often too favourable by many powers of ten.", "structures": "The learned potential OrbMol-v2, with a cheap continuum and corrections from DFT, searched the number of bound waters, the donors, the protons' places, the shape and the conformation. The lowest forms were then relaxed in B3LYP-D4 by PySCF, in C-PCM water with SMD's radii, with def2-SVP on H to F, def2-TZVP on heavier atoms (less the main groups' f functions), and diffuse functions on N, chalcogens and halogens. They were ranked by their free energy in ωB97M-V, the main method, less 8 kJ/mol for each bound water, which is our estimate of its gain from outer waters. The lowest was given outer waters, as were any close second and any likely form with one or two more bound waters, which may last only among outer ones. The lowest of those was then taken, by that method and the potential's vibrations, or by DFT's own where those were in doubt. It's used in every method. The model with no outer waters uses the form from which that cluster was begun, which needn't be its own lowest. Except under its clusters, a species is described below as it is with no outer waters.", "outer_waters": "The learned potential searched about 250 arrangements of the outer waters on that form, and B3LYP-D4 relaxed the whole of the likeliest cluster in which the solute keeps its protons and ligands. Its vibrations are from one-sided differences of DFT's forces, less the potential's estimate of their anharmonic error. A solute X has the chemical potential of X(H₂O)₁₂, less that of (H₂O)₁₂ at a twelfth of the liquid's concentration. One minimum so stands for the liquid's many arrangements. Bound waters may come off as it relaxes, which leaves more than 12 outer ones, and those further ones are subtracted at water's own chemical potential. The solute's conformation isn't searched again among the waters, so it may keep an inner hydrogen bond that they would really open. A free ligand, or an ion with only water's ligands, usually has the mean of two or three independent searches. Any CCSD(T) value with outer waters is ωB97M-V's, plus what CCSD(T) changes in the reaction without them, in which each proton is for this counted as H₃O⁺ less H₂O. There is none if a species has another form among the waters.", "free_energies": "All methods share the terms for nuclear motion: a rigid rotor with B3LYP-D4's unscaled harmonic vibrations, from differences of its forces, with Grimme's free-rotor entropy for modes under about 100 cm⁻¹. Small imaginary wavenumbers, which waters' nearly free turns often give, count as real. The terms include the spin's multiplicity and the symmetry number, which for a complex and its clusters is that of its donors on the nearest ideal polyhedron, halved if it's chiral and its ligand isn't. A linear complex has the whole molecule's, if that is larger. Other forms, conformers and orbital degeneracy aren't counted. Solutes are at 1 mol/L, and water is the pure liquid.", "stand_ins": "So it searched again, with a closed-shell element standing in for the centre, for the forms of [Mn(H₃SiO₄)(H₂O)₅]²⁺. DFT relaxed both results with the real element, and the second was taken if it was clearly lower or a new form.", "energies": "Final energies are single points by PySCF, in the def2-TZVPD basis with density fitting, in SMD's continuum of water at 25 °C, with SMD18's radii for Br and I and at least 2 Å for each metal. Elements past Kr have def2's scalar-relativistic core potentials, and there is no other relativity, no spin–orbit coupling and no counterpoise correction. The second continuum is C-PCM, with 1.2 times the van der Waals radii (1.32 Å for H, and at least 2.4 Å for metals) and no surface tensions. The values in a vacuum are on the same structures. There most ions with two or more negative charges don't bind their last electrons, which only the basis holds in. Open shells are unrestricted. Several fillings of the centre's open shell were tried where its levels lie close.", "water": "With outer waters, a water molecule's chemical potential is the step from (H₂O)₁₂ to (H₂O)₁₃, by the means of about 16 searches of each. Without them, it's that of one molecule in the continuum, at 55.34 mol/L.", "properties": "Charges, spins and Wiberg's bond orders are of ωB97M-V's orbitals in SMD, in intrinsic atomic orbitals that are built on the free atoms' Hartree–Fock orbitals. The frontier levels are that calculation's too, where the lowest empty one is often a diffuse state, and the dipole is about the centre of mass.", "tests": "Of 464 species that were searched again with twice the starts, 13 came out over 14 kJ/mol lower with outer waters, which is 2.5 powers of ten in a constant, and 13 as much higher. The largest fall was 25 kJ/mol. Of 925 searches of outer waters on ions that had several, 1 ended over 25 kJ/mol above their middle one, or the lower of two. Such a stray is left out, but wouldn't be noticed in a complex with a ligand, which nearly always has only one. In 189 reactions with no outer waters, ωB97M-V/def2-QZVPPD was 2.9 kJ/mol from the main method on average (4.2% of their free energies' mean size). In 189 reactions with no outer waters, ωB97M-V by Psi4 was 0.9 kJ/mol from the main method on average (1.3% of their free energies' mean size).", "runs": "The runs below include those on rival forms, whose warnings needn't apply to the forms that are used."}, "results": [{"model": "with 12 outer waters", "equation": "[Mn(H₂O)₆]³⁺ + H₃SiO₄⁻ ⇌ [Mn(H₃SiO₄)(H₂O)₅]²⁺ + H₂O", "known_error": "Against 553 binding constants that were measured, or follow from measured constants, ωB97M-V's values with 12 outer waters were 2.5 powers of ten off on average (50% of their mean size), with a mean error of +1.8. The other methods' average misses were: PBE0-D3(BJ) 3.3, r²SCAN-D4 2.9, CCSD(T) 2.5 (on 131). Between like-charged cases that differ only in the ion or the ligand, the 2741 changes were off by 67% of their measured mean size, and 92% of the 1754 of a power of ten or more had the right sign. Within one oxidation state, the 2708 changes were off by 67% of their measured mean size, and 92% of the 1736 of a power of ten or more had the right sign. The check of ωB97M-V, whose marks were 2 powers of ten, 50% and 85%, was missed. For the 270 with a ligand that we class, like this one, as binding by one donor, the mean error was +0.3, with a standard deviation of 1.9. For the 51 with this case's charges, the mean error was +0.3, with a standard deviation of 2.1. For the 4 with this ion, the mean error was −0.1. For the 5 with this ligand, the mean error was −0.6, with a standard deviation of 1.7.", "scatter": "Independent searches of one solute's outer waters scatter by about 6 kJ/mol, which here is a standard deviation of about 1.3 in the value.", "log₁₀ K of binding": {"ωB97M-V": 13.0, "PBE0-D3(BJ)": 12.0, "r²SCAN-D4": 11.2}, "agreement": "The 3 methods agree in sign, and span 1.8, or 14% of ωB97M-V's value. They share the structures and the model of the water, whose errors aren't in that spread."}, {"model": "with no outer waters", "equation": "[Mn(H₂O)₆]³⁺ + H₃SiO₄⁻ ⇌ [Mn(H₃SiO₄)(H₂O)₅]²⁺ + H₂O", "known_error": "Against 553 binding constants that were measured, or follow from measured constants, ωB97M-V's values with no outer waters were 9.3 powers of ten off on average (185% of their mean size), with a mean error of +9.3. The other methods' average misses were: PBE0-D3(BJ) 10.0, r²SCAN-D4 10.1, LC-ωPBE-D3(BJ) 10.4, CCSD(T) 9.1 (on 188). Between like-charged cases that differ only in the ion or the ligand, the 2741 changes were off by 121% of their measured mean size, and 93% of the 1754 of a power of ten or more had the right sign. Within one oxidation state, the 2708 changes were off by 120% of their measured mean size, and 93% of the 1736 of a power of ten or more had the right sign. The check of ωB97M-V, whose marks were 2 powers of ten, 50% and 85%, was missed. For the 270 with a ligand that we class, like this one, as binding by one donor, the mean error was +6.9, with a standard deviation of 5.1. For the 51 with this case's charges, the mean error was +10.5, with a standard deviation of 5.4. For the 4 with this ion, the mean error was +18.1. For the 5 with this ligand, the mean error was +8.7, with a standard deviation of 4.0.", "log₁₀ K of binding": {"ωB97M-V": 26.6, "PBE0-D3(BJ)": 27.6, "r²SCAN-D4": 28.1, "LC-ωPBE-D3(BJ)": 27.1}, "agreement": "The 4 methods agree in sign, and span 1.5, or 6% of ωB97M-V's value. They share the structures and the model of the water, whose errors aren't in that spread.", "in_another_continuum": {"ωB97M-V in C-PCM": 39.1}}], "free_energy's_parts_kJ_per_mol": {"ωB97M-V energy in a vacuum": -1532.6, "ωB97M-V SMD solvation": 1363.5, "B3LYP-D4 nuclear motion, with spin and symmetry": 17.5, "total with no outer waters": -151.6, "ωB97M-V change to the model with outer waters": 77.3, "total with 12 outer waters": -74.3}, "species": [{"species": "[Mn(H₂O)₆]³⁺", "spin": "quintet", "spins_tried": ["quintet"], "ωB97M-V_⟨S²⟩": 6.028, "coordination_number": 6, "shape": "octahedral", "bonds_to_the_centre": [{"donor": "H₂O", "B3LYP-D4_lengths_Å": [1.959, 1.96, 1.96, 1.968, 2.158, 2.159], "ωB97M-V_bond_orders": [0.37, 0.37, 0.37, 0.36, 0.2, 0.19]}], "ωB97M-V_charges_e": {"Mn": 1.8, "H₂O, on average": 0.2}, "ωB97M-V_spin_on_the_centre": 3.86, "most_positive_proton": {"on": "O", "ωB97M-V_charge_e": 0.467, "B3LYP-D4_bond_length_Å": 0.977}, "ωB97M-V_levels_eV": {"highest filled": -11.719, "lowest empty": -2.936}, "ωB97M-V_dipole_D": 3.14, "ωB97M-V_SMD_solvation_energy_kJ_per_mol": -1987.3, "B3LYP-D4_zero_point_energy_kJ_per_mol": 394.2, "symmetry_number": 24, "searched": {"relaxations by the learned potential": 264, "constitutions ranked by DFT": 7, "forms that DFT began to relax": 6}, "its_clusters_with_outer_waters": [{"hydrogen_bonds_given_to_the_outer_waters": 12, "hydrogen_bonds_taken_from_them": 2, "ωB97M-V_charge_on_them_e": 1.04, "B3LYP-D4_bonds_to_the_centre_Å": {"H₂O": [1.926, 1.937, 1.943, 1.98, 2.192, 2.28]}, "ωB97M-V_chemical_potential_less_that_with_no_outer_waters_kJ_per_mol": -107.9}, {"hydrogen_bonds_given_to_the_outer_waters": 11, "hydrogen_bonds_taken_from_them": 2, "ωB97M-V_charge_on_them_e": 0.99, "B3LYP-D4_bonds_to_the_centre_Å": {"H₂O": [1.933, 1.938, 1.944, 1.977, 2.217, 2.255]}, "ωB97M-V_chemical_potential_less_that_with_no_outer_waters_kJ_per_mol": -108.4}, {"hydrogen_bonds_given_to_the_outer_waters": 12, "hydrogen_bonds_taken_from_them": 1, "ωB97M-V_charge_on_them_e": 1.03, "B3LYP-D4_bonds_to_the_centre_Å": {"H₂O": [1.927, 1.945, 1.957, 1.99, 2.166, 2.262]}, "ωB97M-V_chemical_potential_less_that_with_no_outer_waters_kJ_per_mol": -102.8}]}, {"species": "H₃SiO₄⁻", "spin": "singlet", "the_ligands'_movable_protons_are_on": {"O": 3}, "most_positive_proton": {"on": "O", "ωB97M-V_charge_e": 0.409, "B3LYP-D4_bond_length_Å": 0.968}, "ωB97M-V_most_negative_donor's_charge_e": -1.24, "ωB97M-V_levels_eV": {"highest filled": -9.673, "lowest empty": 0.75}, "ωB97M-V_dipole_D": 2.56, "ωB97M-V_SMD_solvation_energy_kJ_per_mol": -328.1, "B3LYP-D4_zero_point_energy_kJ_per_mol": 118.1, "symmetry_number": 3, "searched": {"relaxations by the learned potential": 176, "constitutions ranked by DFT": 1, "forms that DFT began to relax": 5}, "its_clusters_with_outer_waters": [{"hydrogen_bonds_given_to_the_outer_waters": 3, "hydrogen_bonds_taken_from_them": 6, "ωB97M-V_charge_on_them_e": -0.26, "ωB97M-V_chemical_potential_less_that_with_no_outer_waters_kJ_per_mol": -28.3}, {"hydrogen_bonds_given_to_the_outer_waters": 3, "hydrogen_bonds_taken_from_them": 6, "ωB97M-V_charge_on_them_e": -0.26, "ωB97M-V_chemical_potential_less_that_with_no_outer_waters_kJ_per_mol": -24.0}, {"hydrogen_bonds_given_to_the_outer_waters": 3, "hydrogen_bonds_taken_from_them": 6, "ωB97M-V_charge_on_them_e": -0.25, "ωB97M-V_chemical_potential_less_that_with_no_outer_waters_kJ_per_mol": -29.5}]}, {"species": "[Mn(H₃SiO₄)(H₂O)₅]²⁺", "spin": "quintet", "spins_tried": ["quintet"], "ωB97M-V_⟨S²⟩": 6.033, "coordination_number": 6, "shape": "octahedral", "opposite_each_other": ["H₂O and H₂O", "H₂O and H₂O", "H₂O and O of H₃SiO₄"], "bonds_to_the_centre": [{"donor": "O of H₃SiO₄", "B3LYP-D4_lengths_Å": [1.796], "ωB97M-V_bond_orders": [0.71]}, {"donor": "H₂O", "B3LYP-D4_lengths_Å": [1.987, 2.057, 2.069, 2.161, 2.18], "ωB97M-V_bond_orders": [0.3, 0.28, 0.26, 0.21, 0.19]}], "ωB97M-V_charges_e": {"Mn": 1.74, "H₃SiO₄": -0.41, "H₂O, on average": 0.13}, "ωB97M-V_spin_on_the_centre": 3.83, "the_ligands'_movable_protons_are_on": {"O": 3}, "most_positive_proton": {"on": "O", "ωB97M-V_charge_e": 0.458, "B3LYP-D4_bond_length_Å": 0.975}, "ωB97M-V_levels_eV": {"highest filled": -11.117, "lowest empty": -1.884}, "ωB97M-V_dipole_D": 14.88, "ωB97M-V_SMD_solvation_energy_kJ_per_mol": -921.1, "B3LYP-D4_zero_point_energy_kJ_per_mol": 454.0, "symmetry_number": 4, "searched": {"relaxations by the learned potential": 440, "constitutions ranked by DFT": 23, "forms that DFT began to relax": 15}, "B3LYP-D4_harmonic_wavenumbers_cm⁻¹": "19 70 84 91 107 117 122 129 146 156 163 170 179 192 208 221 222 236 262 271 313 324 335 339 348 360 383 387 398 416 427 452 497 563 567 575 626 657 756 768 780 792 811 860 863 910 952 980 1568 1577 1590 1592 1597 3380 3499 3699 3722 3740 3766 3772 3781 3796 3799 3802 3804 3817", "B3LYP-D4_atoms_Å": "Mn 0.000 0.000 0.000; O 0.126 -1.623 -0.759; Si 1.021 -2.208 -1.980; O 2.577 -1.942 -1.509; O 0.611 -1.330 -3.301; O 0.717 -3.770 -2.303; O -0.218 1.804 0.805; O -0.071 0.977 -1.927; O 0.031 -0.775 2.037; O 2.048 0.160 0.118; O -2.061 -0.173 0.013; H 0.143 0.354 -2.658; H 0.844 -0.601 2.541; H -2.405 -1.082 -0.024; H -0.046 2.575 0.234; H 1.039 -1.469 -4.160; H 2.421 1.030 -0.106; H 1.028 -4.463 -1.700; H 3.327 -2.128 -2.096; H 0.520 1.740 -2.039; H 0.238 1.968 1.651; H -2.536 0.277 0.733; H -0.702 -0.504 2.616; H 2.519 -0.512 -0.435", "its_clusters_with_outer_waters": [{"hydrogen_bonds_given_to_the_outer_waters": 10, "hydrogen_bonds_taken_from_them": 2, "ωB97M-V_charge_on_them_e": 0.79, "B3LYP-D4_bonds_to_the_centre_Å": {"O of H₃SiO₄": [1.815], "H₂O": [1.947, 1.973, 2.005, 2.257, 2.273]}, "ωB97M-V_chemical_potential_less_that_with_no_outer_waters_kJ_per_mol": -65.4}], "the_first_cluster's_B3LYP-D4_atoms_Å": "Mn 0.000 0.000 0.000; O -0.142 -1.656 -0.728; Si 0.315 -2.282 -2.154; O 1.925 -2.015 -2.321; O -0.408 -1.499 -3.407; O -0.038 -3.875 -2.143; O 0.172 1.803 0.716; O -0.454 0.953 -2.013; O 0.455 -0.870 2.033; O 1.964 -0.002 -0.404; O -1.930 -0.024 0.408; H -0.345 0.323 -2.754; H 1.394 -0.791 2.264; H -2.467 -0.836 0.180; H -0.454 2.521 0.409; H -1.405 -1.470 -3.370; H 2.353 0.887 -0.696; H -0.642 -4.166 -1.412; H 2.302 -1.769 -3.210; H 0.035 1.784 -2.232; H 0.467 1.987 1.663; H -2.342 0.482 1.156; H -0.044 -0.447 2.783; H 2.188 -0.670 -1.095; O -3.016 1.982 -1.731; H -2.166 1.515 -1.902; H -3.462 1.419 -1.079; O 2.944 2.283 -1.192; H 3.310 2.797 -0.456; H 2.169 2.803 -1.516; O -1.690 -4.337 -0.045; H -1.153 -4.114 0.763; H -2.098 -5.199 0.128; O -2.983 1.371 2.433; H -2.946 2.329 2.277; H -3.909 1.181 2.651; O -3.272 -2.153 -0.406; H -4.160 -2.314 -0.054; H -2.759 -2.991 -0.259; O 0.657 3.427 -2.164; H -0.036 3.757 -1.547; H 0.629 4.002 -2.943; O 0.950 2.250 3.166; H 0.309 1.683 3.657; H 0.778 3.157 3.462; O -0.908 0.420 3.962; H -1.743 0.747 3.551; H -1.149 0.025 4.813; O -1.385 3.670 -0.322; H -2.124 3.188 -0.775; H -1.785 4.388 0.191; O -3.069 -1.305 -3.040; H -3.197 -1.617 -2.112; H -3.251 -0.353 -3.003; O -0.232 -3.593 2.103; H 0.608 -4.072 2.158; H 0.021 -2.643 2.047; O 2.953 -1.367 -4.709; H 3.537 -0.593 -4.655; H 2.251 -1.100 -5.324"}], "run_times": ["a search by a learned potential (OrbMol-v2, with a cheap continuum), with single points by B3LYP-D4 in C-PCM water in PySCF, 3 runs (3 to 22 atoms): 18 to 271 s each on 8 vCPUs (AMD EPYC).", "relaxation of the likeliest forms by B3LYP-D4 in C-PCM water, in PySCF (22 atoms): 941 s on 8 vCPUs (AMD EPYC).", "a search by a learned potential (OrbMol-v2, with a cheap continuum), with single points and forces by B3LYP-D4 in C-PCM water in PySCF (22 atoms): 179 s on 8 vCPUs (Intel Xeon).", "relaxation of the likeliest forms by B3LYP-D4 in C-PCM water, in PySCF, 2 runs (3 to 8 atoms): 17 to 177 s each on 4 vCPUs (AMD EPYC).", "vibrations by B3LYP-D4 in C-PCM water, in PySCF, 2 runs (3 to 8 atoms): 5 to 91 s each on 4 vCPUs (AMD EPYC).", "def2-TZVPD single points in PySCF, in four functionals in SMD water, and in ωB97M-V also in C-PCM and a vacuum, 11 runs (3 to 24 atoms): 11 to 1,933 s each on 4 vCPUs (AMD EPYC, Intel Xeon).", "vibrations by B3LYP-D4 in C-PCM water, in PySCF, 2 runs (19 to 24 atoms): 348 to 990 s each on 16 vCPUs (AMD EPYC, Intel Xeon).", "a search of outer waters by a learned potential (OrbMol-v2, with a cheap continuum), 7 runs (44 to 60 atoms): 609 to 1,314 s each on 32 vCPUs (AMD EPYC, Intel Xeon).", "relaxation with outer waters by B3LYP-D4 in C-PCM water, in PySCF, 6 runs (44 to 55 atoms): 348 to 1,236 s each on 16 vCPUs (AMD EPYC, Intel Xeon).", "vibrations with outer waters by B3LYP-D4 in C-PCM water, in PySCF, 17 runs (44 to 60 atoms): 1,371 to 3,834 s each on 32 vCPUs (AMD EPYC, Intel Xeon).", "def2-TZVPD single points in PySCF, in three functionals in SMD water, 6 runs (44 to 55 atoms): 546 to 1,653 s each on 16 vCPUs (AMD EPYC, Intel Xeon).", "a search by a learned potential (OrbMol-v2, with a cheap continuum), with single points and forces by B3LYP-D4 in C-PCM water in PySCF (27 atoms): 395 s on 16 vCPUs (AMD EPYC).", "relaxation of the likeliest forms by B3LYP-D4 in C-PCM water, in PySCF, 2 runs (24 atoms): 807 to 1,036 s each on 16 vCPUs (AMD EPYC).", "a search by a learned potential (OrbMol-v2, with a cheap continuum and a closed-shell stand-in for the centre), with single points and forces by B3LYP-D4 in C-PCM water in PySCF (24 atoms): 530 s on 16 vCPUs (AMD EPYC).", "relaxation with outer waters by B3LYP-D4 in C-PCM water, in PySCF (60 atoms): 1,770 s on 32 vCPUs (Intel Xeon).", "def2-TZVPD single points in PySCF, in three functionals in SMD water (60 atoms): 1,522 s on 32 vCPUs (AMD EPYC)."]}